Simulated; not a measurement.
{"formula": "CaNbO4", "space_group": "P-1", "property": "spin–orbit splittings at the band edges", "method": {"name": "r²SCAN with spin–orbit coupling", "program": "dft", "known_error": "In our tests on 11 semiconductors with no atom heavier than tellurium, r²SCAN's split-off energies were typically 5% under the measured ones (in Carrier and Wei, arXiv:cond-mat/0403409), while its gaps are usually too narrow, and its spin splittings have had only one test against measurement (Sakano et al., arXiv:1205.3005)."}, "notes": ["The bands, and so the gap, were made self-consistent with spin–orbit coupling, with no atom moved.", "The crystal has an inversion, which with time reversal keeps every level twofold, so no band's spins are split.", "Coordinates of k are in the reciprocal axes of the conventional cell.", "The remaining notes are on the crystal's structure and ground state.", "In a wide-gap oxide of Ti, V, Nb, Ta, Mo or W, the gap in r²SCAN is typically 0 to 15% below the measured edge of absorption, by our tests."], "structure": {"cell": {"a": 5.289, "b": 5.408, "c": 6.408, "alpha": 70.84, "beta": 78.31, "gamma": 83.44}, "sites": [["Ca", "2i", 0.2029, 0.4249, 0.235], ["Nb", "2i", 0.2723, 0.0827, 0.8496], ["O", "2i", 0.0158, 0.8058, 0.9269], ["O", "2i", 0.1766, 0.3476, 0.6175], ["O", "2i", 0.4873, 0.0544, 0.3848], ["O", "2i", 0.4966, 0.7532, 0.041]], "relaxed_in": "r²SCAN", "starting_structure": "a calculated one from the Alexandria database"}, "values": {"r²SCAN_gap_without_the_coupling_eV": 3.53, "r²SCAN_gap_with_the_coupling_eV": 3.53, "valence_top_at": "Γ", "conduction_bottom_at": "near k = (−0.33, 0.23, 0.46)", "valence_spin_splitting_meV": 0, "valence_spin_splitting_coefficient_α_eV_Å": 0, "conduction_spin_splitting_meV": 0, "conduction_spin_splitting_coefficient_α_eV_Å": 0}, "ground_state": {"method": "r²SCAN", "program": "dft", "energy_above_hull_meV_per_atom": 67, "magnetic_order": "none"}, "notes_on_the_results": {"notes": ["Without the coupling, neither edge is a threefold level that lies clear of the other bands, so no split-off energy is given."]}, "run_times": {"this_property": ["r²SCAN+SOC single point with band energies (12 atoms, 60 k-points, with a search for the band edges over many further k-points): 15 s on 16 vCPUs (AMD EPYC)."]}}